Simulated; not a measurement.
{"formula": "Ca2Cu4InSn3", "space_group": "P-4m2", "property": "Bader charges", "method": {"name": "r²SCAN, with Bader's analysis of the density", "program": "our DFT code", "known_error": "In our tests on over 100 crystals, our DFT code's and VASP's mean charges of an element differed by 0.01 e in the median, and by about 0.3 e at most, in perchlorates, where our DFT code's match a calculation with all the electrons."}, "notes": ["Sites are numbered by element in the order of the structure's list, and are given only where an element's atoms differ by 0.05 e or more.", "A Bader charge is not an oxidation state: in a salt it's usually smaller, and in an alloy it also counts how the atoms share the space.", "Our own script averages the atoms' charges, and gives any maximum of the density on a bond between two like atoms of a non-metal or metalloid to those atoms.", "Electrons between the atoms, as in an electride, count as an atom's unless the density has a maximum there.", "The values leave out spin–orbit coupling."], "structure": {"cell": {"a": 4.388, "c": 10.818}, "sites": [["Ca", "2g", 0, 0.5, 0.2378], ["Cu", "1a", 0, 0, 0], ["Cu", "1b", 0.5, 0.5, 0], ["Cu", "2g", 0, 0.5, 0.6383], ["In", "1c", 0.5, 0.5, 0.5], ["Sn", "1d", 0, 0, 0.5], ["Sn", "2g", 0, 0.5, 0.8722]], "relaxed_in": "r²SCAN", "starting_structure": "a calculated one from the Alexandria database"}, "values": {"mean_charges_e": {"Ca": 1.42, "Cu": -0.46, "In": 0.01, "Sn": -0.34}, "charges_of_unlike_sites_e": {"Cu1": -0.34, "Cu2": -0.34, "Cu3": -0.57, "Sn1": -0.22, "Sn2": -0.4}, "mean_basin_volumes_Å3": {"Ca": 14.9, "Cu": 18.4, "In": 23.6, "Sn": 27.0}}, "ground_state": {"method": "r²SCAN", "program": "our DFT code", "energy_above_hull_meV_per_atom": 28, "magnetic_order": "none"}, "run_times": {"this_property": ["Our DFT code, r²SCAN single point with Bader charges (10 atoms, 432 k-points): 32 s on 4 vCPUs (AMD EPYC)."]}}